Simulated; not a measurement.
{"formula": "Ba4AgAuO6", "space_group": "Cmcm", "property": "point defect", "of": {"defect": "Ba on Ag's site"}, "method": {"name": "HSE06 supercell at one k-point, with the atoms held where r²SCAN left them after a search in PBEsol, and corrected for its size", "program": "VASP 6.6.1, with our DFT code for the band gap and the permittivities, and pydefect 0.10.1 for the correction"}, "notes": ["Charges from +1 to −3 were calculated, in a supercell of 72 atoms whose images lie 10.9 Å apart. There, at one mean-value k-point, away from Γ, VASP relaxed 19 defect structures with PBEsol, and then, with r²SCAN, the best at each charge that the defect held. A relaxation stops, often at its first step in the second functional, once it is predicted to gain under 4 meV more in the first or 8 meV in the second, and that gain is counted. One that runs out of steps may have up to 50 meV left. The size correction (after Kumagai and Oba) uses a static permittivity of 12 to 20 by axis.", "VASP then ran HSE06 on six of the defect's structures and on the perfect cell, with the atoms held. Those are the states that were stable in r²SCAN or might become so, and the hybrid hasn't tested any other charge. The valence-band top is the perfect cell's highest level, moved by r²SCAN's step from its k-point to the true top, and the gap of 3.1 eV is HSE06's by our DFT code. These values leave out spin–orbit coupling, which hardly changes the ground state's gap.", "This Ba has its usual valence at a charge of +1, so at −1 and −3 the last electrons may be trapped on the host's atoms beside it. Only the nearest neighbours are listed, so longer bonds may be left out.", "The remaining notes are on the crystal's structure and ground state.", "r²SCAN puts Cu's and Ag's filled d levels too high, so such a compound's gap is typically 0.8 to 1.5 eV too narrow, and can close."], "caution": "Some of these results are doubtful; see the notes after them.", "structure": {"cell": {"a": 13.258, "b": 5.807, "c": 11.431}, "sites": [["Ag", "4c", 0, 0.4052, 0.25], ["Ba", "8e", 0.3536, 0, 0], ["Ba", "8g", 0.1457, 0.9338, 0.25], ["Au", "4a", 0, 0, 0], ["O", "8e", 0.1538, 0, 0], ["O", "8f", 0, 0.27, 0.6089], ["O", "8g", 0.1598, 0.4022, 0.25]], "relaxed_in": "r²SCAN", "starting_structure": "a measured one from the Crystallography Open Database"}, "values": {"host_band_gap_eV": 3.06, "stable_charges": null, "transition_levels": [{"charges": "+1/-1", "above_valence_band_eV": 2.09, "below_conduction_band_eV": 0.97}, {"charges": "-1/-3", "above_valence_band_eV": null, "below_conduction_band_eV": null}]}, "ground_state": {"method": "r²SCAN", "program": "our DFT code", "energy_above_hull_meV_per_atom": 0, "magnetic_order": "none"}, "notes_on_the_results": {"notes": ["The study in r²SCAN has these doubts. At a charge of 0 the electron is loosely trapped. In our tests such ones came out up to 1.1 eV deeper than in HSE06, so that charge's energy and levels aren't settled. At a charge of −3, but for the move of the conduction-band bottom to HSE06's, electrons are bound hardly more deeply than in the perfect crystal, if at all, and may lie on the host. So that charge isn't counted. That charge may be the lowest in mid-gap, so the energy there isn't settled. Whether a charge more negative than −1 is stable isn't known, since that turns on an energy that this method can't give. The hybrid ran only on its structures, so a level beside a charge of −3 isn't settled here either.", "As the Fermi level rises through the gap, the defect's charge seems to go from +1 to −1, then −3. (+1/−1) lies 2.09 eV above the valence-band top and 0.97 eV below the conduction-band bottom. It takes more than one electron at once, but there the charge 0 lies 0.06 eV higher, so near that a negative U isn't shown. (−1/−3) isn't settled, and came out 2.43 eV above the valence-band top and 0.63 eV below the conduction-band bottom. It takes more than one electron at once (negative U), and there the charge −2 lies 0.12 eV higher.", "Counting from the valence-band top, the study from r²SCAN's energies, in the same gap, has (+1/0) at 2.01 eV; (0/−1) unsettled at 2.35 eV; (−1/−3) at 2.51 eV. That study's energy at a charge of 0 isn't plain r²SCAN's, whose self-interaction tends to spread a carrier. The trapped electron's energy is taken from its orbital, as calculated in the same structure without that carrier. Not all of that study's levels are settled.", "At a charge of +1, it has 4 O at 2.42 to 2.57 Å, where Ag had 4 O at 2.12 to 2.48 Å. At a charge of −1, it has 4 O at 2.39 to 2.55 Å, where Ag had 4 O at 2.12 to 2.48 Å. At a charge of −3, it has 4 O at 2.39 to 2.52 Å, where Ag had 4 O at 2.12 to 2.48 Å.", "With self-interaction taken out, the study in r²SCAN traps an electron 1.05 eV from the conduction-band bottom, at a charge of 0. Methods can differ by half an eV or more on such a carrier, even on one structure.", "HSE06 often makes so wide a gap too narrow, by a few tenths of an eV or, in the widest, by over 2 eV, so levels may lie further from one edge or both than is given, and one just inside the true gap may be missed."], "on_the_method": {"known_error": "This sort of defect wasn't checked systematically, but donors' levels deeper than 0.1 eV were 0.3 eV from measured ones on average, and anion vacancies' 0.5 eV."}}, "run_times": {"this_property": ["Our DFT code, r²SCAN single point (24 atoms, 24 k-points): 23 s on 4 vCPUs (AMD EPYC).", "Our DFT code, HSE06 single point with band energies (24 atoms, 24 k-points, bands at 5 k-points): 4.9 min on 16 vCPUs (AMD EPYC).", "Our DFT code, r²SCAN single point with band energies (24 atoms, 75 k-points, bands at 4 k-points): 11 s on 16 vCPUs (AMD EPYC).", "Our DFT code, r²SCAN DFPT Γ-point phonons, permittivity and Born charges with their ground state (24 atoms, 40 k-points, further k-points of its own for the field's response): 8.4 min on 16 vCPUs (Intel Xeon).", "pydefect, finite-size charge corrections, 32 runs: 2 to 7 s each on 4 vCPUs, summing to 1.7 min.", "Its runs, timed or not, include those on the perfect crystal, and the semilocal search for the defect's structures."]}}